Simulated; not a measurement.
{"material": "amorphous Sr₀.₆Sc₀.₄O₁.₂ on 4H-SiC", "family": "amorphous insulators on GaN and silicon carbide", "design": {"channel": "4H-SiC", "host": "Sr", "guest": "Sc", "share": 0.4, "nitrogen": 0}, "what": "one periodic stack of amorphous Sr₀.₆Sc₀.₄O₁.₂ and 4H-SiC(0001), with two interfaces", "formula": "Sc18Sr27C120H24O66Si120", "method": "Quenched from the melt with the learned potential PET-MAD, and partly relaxed in r²SCAN with the channel's inner planes held. The barriers use this stack's line-up, HSE06 edges for the channel, and dielectric-dependent PBE0 edges for the vibrating glass. The channel is two mirrored halves, whose backs are capped with hydrogen and face each other across a gap.", "check_against_measurements": {"summary": "Barriers for holes were compared with 18 photoemission values from three groups, mostly of simple oxides on GaN. A change of insulator within one group's values was 0.63 eV off, against 1.03 eV for predicting no change, but among the metal oxides alone it was hardly better than predicting no change. Barriers for electrons failed the same check (1.6 eV off, no better than no change), and oxynitrides, the interface's own dipole and the other properties are unchecked.", "properties": {"barrier for holes": {"bar": "missed, with an error in a change of 0.63 eV, where 0.5 was allowed and predicting no change gives 1.03", "least_change_taken_as_resolved": "0.65 eV"}}, "failed": {"barrier for electrons": "an error in a change of 1.63 eV, against a bar of 0.50 and 1.60 for predicting no change"}}, "known_limit": "Against 12 measured cases on GaN and SiC, ten of this method's conduction edges were within about 0.8 eV, as often high as low. MgO's was about 3 eV too low, and that of an oxide of Al and Ti 1.5 eV too high. So a change in the barrier for electrons between insulators was no better than predicting none.", "caveats": ["By our own rule, a cell is partly crystallised if its cations' strongest Bragg peak is over half a perfect crystal's. Glassy ones have 0.15 to 0.4 of it, and some lie between.", "The hybrid's gaps of these glasses can miss those of real films by about 2 eV either way. Silica's is 9.9 eV against a measured 8.9 (Afanas'ev and Stesmans, 2000), and MgO's barriers on GaN are 2.3 eV for holes and 0.1 for electrons, against a measured 1.2 and 2.8 (Supardan and colleagues, 2019)."], "quench_ps": 13.8, "partly_crystallised": false, "strongest_bragg_peak_of_the_cations": 0.198, "barriers_ev": {"electrons": 1.094, "holes": 0.709}, "r2scan_gap_at_one_k_point_ev": 0.797, "largest_force_left_ev_angstrom": 0.1, "structure_from_learned_potential": {"lattice_angstrom": [[9.228, 5.328, 0.0], [-9.228, 5.328, 0.0], [0.0, 0.0, 50.097]], "sites_fractional": [["Si", 0.9997, 0.5036, 0.5482], ["Si", 0.1671, 0.8351, 0.5466], ["Si", 0.0038, 0.0043, 0.5486], ["Si", 0.1672, 0.3372, 0.5487], ["Si", 0.3328, 0.6724, 0.5472], ["Si", 0.3391, 0.1741, 0.5488], ["Si", 0.501, 0.5041, 0.5482], ["Si", 0.6676, 0.8368, 0.5466], ["Si", 0.4996, 0.0044, 0.5387], ["Si", 0.6689, 0.3426, 0.5493], ["Si", 0.8342, 0.6708, 0.5466], ["Si", 0.836, 0.168, 0.5498], ["C", 0.1663, 0.6681, 0.5345], ["C", 0.3326, 0.0047, 0.534], ["C", 0.1707, 0.172, 0.5358], ["C", 0.3337, 0.5048, 0.5354], ["C", 0.4992, 0.836, 0.5337], ["C", 0.5028, 0.3383, 0.5352], ["C", 0.666, 0.6692, 0.5344], ["C", 0.8358, 0.0041, 0.5352], ["C", 0.6696, 0.1724, 0.5363], ["C", 0.8345, 0.5025, 0.5346], ["C", 0.0021, 0.8375, 0.5345], ["C", 0.9995, 0.3353, 0.5358], ["Si", 0.1657, 0.6659, 0.4968], ["Si", 0.3322, 0.0009, 0.4959], ["Si", 0.1674, 0.168, 0.4976], ["Si", 0.333, 0.5003, 0.4973], ["Si", 0.4995, 0.8326, 0.4957], ["Si", 0.5006, 0.3348, 0.4974], ["Si", 0.6666, 0.6667, 0.4969], ["Si", 0.8347, 0.0011, 0.4973], ["Si", 0.6684, 0.1688, 0.4967], ["Si", 0.8334, 0.5004, 0.4971], ["Si", 1.0, 0.8339, 0.497], ["Si", 0.0, 0.3333, 0.4976], ["C", 0.1667, 0.5, 0.4843], ["C", 0.3333, 0.8333, 0.4843], ["C", 0.1667, 1.0, 0.4843], ["C", 0.3333, 0.3333, 0.4843], ["C", 0.5, 0.6667, 0.4843], ["C", 0.5, 0.1667, 0.4843], ["C", 0.6667, 0.5, 0.4843], ["C", 0.8333, 0.8333, 0.4843], ["C", 0.6667, 1.0, 0.4843], ["C", 0.8333, 0.3333, 0.4843], ["C", 0.0, 0.6667, 0.4843], ["C", 0.0, 0.1667, 0.4843], ["Si", 0.1667, 0.5, 0.4465], ["Si", 0.3333, 0.8333, 0.4465], ["Si", 0.1667, 1.0, 0.4465], ["Si", 0.3333, 0.3333, 0.4465], ["Si", 0.5, 0.6667, 0.4465], ["Si", 0.5, 0.1667, 0.4465], ["Si", 0.6667, 0.5, 0.4465], ["Si", 0.8333, 0.8333, 0.4465], ["Si", 0.6667, 1.0, 0.4465], ["Si", 0.8333, 0.3333, 0.4465], ["Si", 0.0, 0.6667, 0.4465], ["Si", 0.0, 0.1667, 0.4465], ["C", 0.1667, 0.6667, 0.4339], ["C", 0.3333, 0.0, 0.4339], ["C", 0.1667, 0.1667, 0.4339], ["C", 0.3333, 0.5, 0.4339], ["C", 0.5, 0.8333, 0.4339], ["C", 0.5, 0.3333, 0.4339], ["C", 0.6667, 0.6667, 0.4339], ["C", 0.8333, 0.0, 0.4339], ["C", 0.6667, 0.1667, 0.4339], ["C", 0.8333, 0.5, 0.4339], ["C", 0.0, 0.8333, 0.4339], ["C", 0.0, 0.3333, 0.4339], ["Si", 0.1667, 0.6667, 0.3962], ["Si", 0.3333, 0.0, 0.3962], ["Si", 0.1667, 0.1667, 0.3962], ["Si", 0.3333, 0.5, 0.3962], ["Si", 0.5, 0.8333, 0.3962], ["Si", 0.5, 0.3333, 0.3962], ["Si", 0.6667, 0.6667, 0.3962], ["Si", 0.8333, 0.0, 0.3962], ["Si", 0.6667, 0.1667, 0.3962], ["Si", 0.8333, 0.5, 0.3962], ["Si", 0.0, 0.8333, 0.3962], ["Si", 0.0, 0.3333, 0.3962], ["C", 1.0, 0.5, 0.3838], ["C", 0.1667, 0.8333, 0.3838], ["C", 0.0, 0.0, 0.3838], ["C", 0.1667, 0.3333, 0.3838], ["C", 0.3333, 0.6667, 0.3838], ["C", 0.3333, 0.1667, 0.3838], ["C", 0.5, 0.5, 0.3838], ["C", 0.6667, 0.8333, 0.3838], ["C", 0.5, 1.0, 0.3838], ["C", 0.6667, 0.3333, 0.3838], ["C", 0.8333, 0.6667, 0.3838], ["C", 0.8333, 0.1667, 0.3838], ["Si", 1.0, 0.5, 0.346], ["Si", 0.1667, 0.8333, 0.346], ["Si", 0.0, 0.0, 0.346], ["Si", 0.1667, 0.3333, 0.346], ["Si", 0.3333, 0.6667, 0.346], ["Si", 0.3333, 0.1667, 0.346], ["Si", 0.5, 0.5, 0.346], ["Si", 0.6667, 0.8333, 0.346], ["Si", 0.5, 1.0, 0.346], ["Si", 0.6667, 0.3333, 0.346], ["Si", 0.8333, 0.6667, 0.346], ["Si", 0.8333, 0.1667, 0.346], ["C", 0.1667, 0.6667, 0.3334], ["C", 0.3333, 0.0, 0.3334], ["C", 0.1667, 0.1667, 0.3334], ["C", 0.3333, 0.5, 0.3334], ["C", 0.5, 0.8333, 0.3334], ["C", 0.5, 0.3333, 0.3334], ["C", 0.6667, 0.6667, 0.3334], ["C", 0.8333, 0.0, 0.3334], ["C", 0.6667, 0.1667, 0.3334], ["C", 0.8333, 0.5, 0.3334], ["C", 0.0, 0.8333, 0.3334], ["C", 0.0, 0.3333, 0.3334], ["H", 0.1667, 0.6667, 0.312], ["H", 0.3333, 0.0, 0.312], ["H", 0.1667, 0.1667, 0.312], ["H", 0.3333, 0.5, 0.312], ["H", 0.5, 0.8333, 0.312], ["H", 0.5, 0.3333, 0.312], ["H", 0.6667, 0.6667, 0.312], ["H", 0.8333, 0.0, 0.312], ["H", 0.6667, 0.1667, 0.312], ["H", 0.8333, 0.5, 0.312], ["H", 0.0, 0.8333, 0.312], ["H", 0.0, 0.3333, 0.312], ["Si", 0.0019, 0.4998, 0.0074], ["Si", 0.1664, 0.836, 0.9999], ["Si", 0.0008, 0.0016, 0.9984], ["Si", 0.1746, 0.3346, 0.9981], ["Si", 0.333, 0.6671, 0.9985], ["Si", 0.3317, 0.1639, 0.9986], ["Si", 0.5013, 0.5028, 0.0074], ["Si", 0.6677, 0.8381, 0.9995], ["Si", 0.5004, 0.9987, 0.9978], ["Si", 0.6666, 0.3339, 0.9992], ["Si", 0.8371, 0.6682, 0.9995], ["Si", 0.8347, 0.1672, 0.9982], ["C", 0.1679, 0.6685, 0.0126], ["C", 0.3351, 0.0005, 0.0121], ["C", 0.1676, 0.1668, 0.0119], ["C", 0.3338, 0.5023, 0.0129], ["C", 0.499, 0.8325, 0.0121], ["C", 0.4993, 0.3329, 0.0124], ["C", 0.6708, 0.67, 0.0125], ["C", 0.8352, 0.0023, 0.0121], ["C", 0.6677, 0.1678, 0.0115], ["C", 0.834, 0.5004, 0.0125], ["C", 0.9995, 0.8346, 0.0125], ["C", 0.0045, 0.3333, 0.0118], ["Si", 0.1678, 0.6682, 0.0509], ["Si", 0.3336, 0.0003, 0.0497], ["Si", 0.1665, 0.166, 0.0496], ["Si", 0.333, 0.5004, 0.0509], ["Si", 0.5, 0.8338, 0.0497], ["Si", 0.4991, 0.3317, 0.0508], ["Si", 0.6681, 0.6685, 0.0509], ["Si", 0.8335, 0.0006, 0.0497], ["Si", 0.6665, 0.166, 0.0495], ["Si", 0.8331, 0.5001, 0.0509], ["Si", 0.0001, 0.8344, 0.05], ["Si", 0.0005, 0.3319, 0.0505], ["C", 0.1667, 0.5, 0.0627], ["C", 0.3333, 0.8333, 0.0627], ["C", 0.1667, 1.0, 0.0627], ["C", 0.3333, 0.3333, 0.0627], ["C", 0.5, 0.6667, 0.0627], ["C", 0.5, 0.1667, 0.0627], ["C", 0.6667, 0.5, 0.0627], ["C", 0.8333, 0.8333, 0.0627], ["C", 0.6667, 1.0, 0.0627], ["C", 0.8333, 0.3333, 0.0627], ["C", 0.0, 0.6667, 0.0627], ["C", 0.0, 0.1667, 0.0627], ["Si", 0.1667, 0.5, 0.1005], ["Si", 0.3333, 0.8333, 0.1005], ["Si", 0.1667, 1.0, 0.1005], ["Si", 0.3333, 0.3333, 0.1005], ["Si", 0.5, 0.6667, 0.1005], ["Si", 0.5, 0.1667, 0.1005], ["Si", 0.6667, 0.5, 0.1005], ["Si", 0.8333, 0.8333, 0.1005], ["Si", 0.6667, 1.0, 0.1005], ["Si", 0.8333, 0.3333, 0.1005], ["Si", 0.0, 0.6667, 0.1005], ["Si", 0.0, 0.1667, 0.1005], ["C", 0.1667, 0.6667, 0.1131], ["C", 0.3333, 0.0, 0.1131], ["C", 0.1667, 0.1667, 0.1131], ["C", 0.3333, 0.5, 0.1131], ["C", 0.5, 0.8333, 0.1131], ["C", 0.5, 0.3333, 0.1131], ["C", 0.6667, 0.6667, 0.1131], ["C", 0.8333, 0.0, 0.1131], ["C", 0.6667, 0.1667, 0.1131], ["C", 0.8333, 0.5, 0.1131], ["C", 0.0, 0.8333, 0.1131], ["C", 0.0, 0.3333, 0.1131], ["Si", 0.1667, 0.6667, 0.1508], ["Si", 0.3333, 0.0, 0.1508], ["Si", 0.1667, 0.1667, 0.1508], ["Si", 0.3333, 0.5, 0.1508], ["Si", 0.5, 0.8333, 0.1508], ["Si", 0.5, 0.3333, 0.1508], ["Si", 0.6667, 0.6667, 0.1508], ["Si", 0.8333, 0.0, 0.1508], ["Si", 0.6667, 0.1667, 0.1508], ["Si", 0.8333, 0.5, 0.1508], ["Si", 0.0, 0.8333, 0.1508], ["Si", 0.0, 0.3333, 0.1508], ["C", 1.0, 0.5, 0.1632], ["C", 0.1667, 0.8333, 0.1632], ["C", 0.0, 0.0, 0.1632], ["C", 0.1667, 0.3333, 0.1632], ["C", 0.3333, 0.6667, 0.1632], ["C", 0.3333, 0.1667, 0.1632], ["C", 0.5, 0.5, 0.1632], ["C", 0.6667, 0.8333, 0.1632], ["C", 0.5, 1.0, 0.1632], ["C", 0.6667, 0.3333, 0.1632], ["C", 0.8333, 0.6667, 0.1632], ["C", 0.8333, 0.1667, 0.1632], ["Si", 1.0, 0.5, 0.201], ["Si", 0.1667, 0.8333, 0.201], ["Si", 0.0, 0.0, 0.201], ["Si", 0.1667, 0.3333, 0.201], ["Si", 0.3333, 0.6667, 0.201], ["Si", 0.3333, 0.1667, 0.201], ["Si", 0.5, 0.5, 0.201], ["Si", 0.6667, 0.8333, 0.201], ["Si", 0.5, 1.0, 0.201], ["Si", 0.6667, 0.3333, 0.201], ["Si", 0.8333, 0.6667, 0.201], ["Si", 0.8333, 0.1667, 0.201], ["C", 0.1667, 0.6667, 0.2136], ["C", 0.3333, 0.0, 0.2136], ["C", 0.1667, 0.1667, 0.2136], ["C", 0.3333, 0.5, 0.2136], ["C", 0.5, 0.8333, 0.2136], ["C", 0.5, 0.3333, 0.2136], ["C", 0.6667, 0.6667, 0.2136], ["C", 0.8333, 0.0, 0.2136], ["C", 0.6667, 0.1667, 0.2136], ["C", 0.8333, 0.5, 0.2136], ["C", 0.0, 0.8333, 0.2136], ["C", 0.0, 0.3333, 0.2136], ["H", 0.1667, 0.6667, 0.235], ["H", 0.3333, 0.0, 0.235], ["H", 0.1667, 0.1667, 0.235], ["H", 0.3333, 0.5, 0.235], ["H", 0.5, 0.8333, 0.235], ["H", 0.5, 0.3333, 0.235], ["H", 0.6667, 0.6667, 0.235], ["H", 0.8333, 0.0, 0.235], ["H", 0.6667, 0.1667, 0.235], ["H", 0.8333, 0.5, 0.235], ["H", 0.0, 0.8333, 0.235], ["H", 0.0, 0.3333, 0.235], ["O", 0.1207, 0.8578, 0.6792], ["O", 0.4381, 0.6226, 0.7638], ["Sr", 0.6725, 0.1891, 0.9378], ["O", 0.8461, 0.3748, 0.6292], ["Sr", 0.4788, 0.7958, 0.936], ["O", 0.7928, 0.2607, 0.773], ["Sc", 0.9323, 0.7237, 0.6583], ["Sr", 0.5605, 0.7185, 0.8074], ["Sr", 0.8044, 0.7817, 0.7125], ["O", 0.0099, 0.0047, 0.5807], ["Sr", 0.2227, 0.1957, 0.8222], ["Sc", 0.984, 0.3245, 0.6089], ["O", 0.5219, 0.3754, 0.7357], ["O", 0.6498, 0.8386, 0.5781], ["O", 0.7107, 0.6176, 0.8166], ["Sr", 0.1974, 0.9246, 0.7583], ["Sc", 0.115, 0.9481, 0.8866], ["O", 0.9634, 0.743, 0.7386], ["O", 0.1757, 0.32, 0.7596], ["Sr", 0.8207, 0.5187, 0.7643], ["O", 0.4612, 0.3932, 0.8579], ["Sc", 0.8061, 0.7949, 0.9432], ["O", 0.3453, 0.1472, 0.6543], ["O", 0.2104, 0.1508, 0.9089], ["O", 0.4887, 0.4997, 0.5808], ["O", 0.0831, 0.9868, 0.7945], ["Sc", 0.393, 0.2358, 0.8838], ["O", 0.9695, 0.4789, 0.7354], ["O", 0.1671, 0.3494, 0.5817], ["O", 0.477, 0.0154, 0.7591], ["Sc", 0.7638, 0.3483, 0.8861], ["Sr", 0.8948, 0.3702, 0.8214], ["O", 0.788, 0.2492, 0.691], ["O", 0.6724, 0.8359, 0.9673], ["Sr", 0.6794, 0.6626, 0.8725], ["O", 0.3253, 0.878, 0.6289], ["O", 0.0145, 0.5942, 0.798], ["O", 0.6154, 0.8486, 0.6351], ["O", 0.8334, 0.1706, 0.5825], ["Sc", 0.1918, 0.4317, 0.659], ["O", 0.0005, 0.5117, 0.5813], ["O", 0.6617, 0.3502, 0.9677], ["O", 0.9777, 0.8552, 0.9203], ["O", 0.5806, 0.8085, 0.8553], ["O", 0.0855, 0.5091, 0.6808], ["Sc", 0.3943, 0.415, 0.7617], ["Sc", 0.6184, 0.1067, 0.7887], ["O", 0.0129, 0.2267, 0.8239], ["Sc", 0.6025, 0.6787, 0.6519], ["O", 0.8912, 0.0334, 0.711], ["Sc", 0.3324, 0.9602, 0.6662], ["Sr", 0.613, 0.2017, 0.7256], ["Sr", 0.9493, 0.1151, 0.7796], ["O", 0.5708, 0.302, 0.9066], ["O", 0.1869, 0.8411, 0.5785], ["Sr", 0.8284, 0.0264, 0.8491], ["Sr", 0.5002, 0.3387, 0.6169], ["O", 0.6764, 0.3553, 0.5817], ["Sc", 0.8353, 0.529, 0.6051], ["Sc", 0.1849, 0.9936, 0.9418], ["O", 0.8509, 0.5731, 0.6864], ["Sr", 0.5482, 0.9556, 0.6021], ["O", 0.3153, 0.6538, 0.9669], ["Sc", 0.5916, 0.4075, 0.8267], ["Sc", 0.0491, 0.6523, 0.7136], ["O", 0.6019, 0.2179, 0.8211], ["Sr", 0.1661, 0.5499, 0.768], ["Sr", 0.7266, 0.0186, 0.6736], ["O", 0.2233, 0.3318, 0.6896], ["O", 0.2302, 0.8843, 0.9131], ["Sr", 0.8156, 0.8422, 0.6077], ["O", 0.2293, 0.7402, 0.7349], ["O", 0.4393, 0.3736, 0.7984], ["O", 0.3344, 0.1633, 0.9663], ["O", 0.0291, 0.2434, 0.6426], ["O", 0.172, 0.5218, 0.6227], ["O", 0.9086, 0.4003, 0.9159], ["Sr", 0.0852, 0.083, 0.6753], ["O", 0.9478, 0.8835, 0.8626], ["O", 0.5057, 0.9927, 0.9658], ["Sr", 0.0324, 0.6492, 0.9327], ["O", 0.3539, 0.1707, 0.5809], ["O", 0.7896, 0.4757, 0.8561], ["O", 0.0024, 0.9972, 0.9657], ["O", 0.4868, 0.9862, 0.6914], ["Sr", 0.5068, 0.9985, 0.8531], ["Sr", 0.9683, 0.765, 0.8209], ["O", 0.7156, 0.5771, 0.6339], ["O", 0.1941, 0.3449, 0.9666], ["Sr", 0.0182, 0.2988, 0.718], ["O", 0.8317, 0.659, 0.9671], ["O", 0.4036, 0.4959, 0.6389], ["O", 0.1591, 0.8326, 0.9679], ["O", 0.2976, 0.059, 0.862], ["O", 0.8305, 0.6697, 0.5786], ["O", 0.0108, 0.7122, 0.623], ["O", 0.6903, 0.9829, 0.8049], ["Sc", 0.1802, 0.7029, 0.6075], ["O", 0.851, 0.8525, 0.6603], ["Sr", 0.4662, 0.4027, 0.6905], ["Sr", 0.0311, 0.2315, 0.9331], ["Sr", 0.1859, 0.0057, 0.6106], ["O", 0.3394, 0.6886, 0.5804], ["O", 0.5652, 0.673, 0.6904], ["Sr", 0.5058, 0.4142, 0.9429], ["Sr", 0.4625, 0.8067, 0.7274], ["Sc", 0.3363, 0.5207, 0.6013], ["Sc", 0.8797, 0.4152, 0.669], ["O", 0.8479, 0.1774, 0.9663], ["O", 0.7207, 0.1487, 0.8782], ["O", 0.6291, 0.6677, 0.9223]]}, "structure_after_r2scan": {"lattice_angstrom": [[9.228, 5.328, 0.0], [-9.228, 5.328, 0.0], [0.0, 0.0, 50.097]], "sites_fractional": [["Si", 0.9992, 0.5004, 0.5478], ["Si", 0.1667, 0.8315, 0.5466], ["Si", 0.0026, 0.0004, 0.5487], ["Si", 0.1666, 0.3344, 0.5483], ["Si", 0.332, 0.6686, 0.5472], ["Si", 0.3371, 0.1701, 0.5485], ["Si", 0.5003, 0.501, 0.5481], ["Si", 0.6684, 0.8347, 0.5466], ["Si", 0.499, 0.0021, 0.5386], ["Si", 0.6671, 0.3385, 0.5486], ["Si", 0.8333, 0.6673, 0.5465], ["Si", 0.8352, 0.1649, 0.5492], ["C", 0.166, 0.6653, 0.5343], ["C", 0.3319, 0.0018, 0.5339], ["C", 0.1692, 0.1688, 0.5357], ["C", 0.3335, 0.5021, 0.5352], ["C", 0.4991, 0.8341, 0.534], ["C", 0.5012, 0.3352, 0.535], ["C", 0.6656, 0.6669, 0.5344], ["C", 0.8356, 0.0014, 0.5349], ["C", 0.6686, 0.1695, 0.5357], ["C", 0.8338, 0.4998, 0.5345], ["C", 0.0016, 0.8344, 0.5345], ["C", 0.9991, 0.333, 0.5355], ["Si", 0.1656, 0.6652, 0.4969], ["Si", 0.332, 0.0004, 0.4959], ["Si", 0.1671, 0.1674, 0.4977], ["Si", 0.3328, 0.4998, 0.4974], ["Si", 0.4995, 0.8324, 0.4959], ["Si", 0.5002, 0.3343, 0.4974], ["Si", 0.6666, 0.6663, 0.4971], ["Si", 0.8349, 0.0005, 0.4974], ["Si", 0.6681, 0.1681, 0.4965], ["Si", 0.8332, 0.5, 0.4971], ["Si", 0.9999, 0.8333, 0.4972], ["Si", 0.0, 0.3328, 0.4976], ["C", 0.1667, 0.5, 0.4843], ["C", 0.3333, 0.8333, 0.4843], ["C", 0.1667, 1.0, 0.4843], ["C", 0.3333, 0.3333, 0.4843], ["C", 0.5, 0.6667, 0.4843], ["C", 0.5, 0.1667, 0.4843], ["C", 0.6667, 0.5, 0.4843], ["C", 0.8333, 0.8333, 0.4843], ["C", 0.6667, 1.0, 0.4843], ["C", 0.8333, 0.3333, 0.4843], ["C", 0.0, 0.6667, 0.4843], ["C", 0.0, 0.1667, 0.4843], ["Si", 0.1667, 0.5, 0.4465], ["Si", 0.3333, 0.8333, 0.4465], ["Si", 0.1667, 1.0, 0.4465], ["Si", 0.3333, 0.3333, 0.4465], ["Si", 0.5, 0.6667, 0.4465], ["Si", 0.5, 0.1667, 0.4465], ["Si", 0.6667, 0.5, 0.4465], ["Si", 0.8333, 0.8333, 0.4465], ["Si", 0.6667, 1.0, 0.4465], ["Si", 0.8333, 0.3333, 0.4465], ["Si", 0.0, 0.6667, 0.4465], ["Si", 0.0, 0.1667, 0.4465], ["C", 0.1667, 0.6667, 0.4339], ["C", 0.3333, 0.0, 0.4339], ["C", 0.1667, 0.1667, 0.4339], ["C", 0.3333, 0.5, 0.4339], ["C", 0.5, 0.8333, 0.4339], ["C", 0.5, 0.3333, 0.4339], ["C", 0.6667, 0.6667, 0.4339], ["C", 0.8333, 0.0, 0.4339], ["C", 0.6667, 0.1667, 0.4339], ["C", 0.8333, 0.5, 0.4339], ["C", 0.0, 0.8333, 0.4339], ["C", 0.0, 0.3333, 0.4339], ["Si", 0.1667, 0.6667, 0.3962], ["Si", 0.3333, 0.0, 0.3962], ["Si", 0.1667, 0.1667, 0.3962], ["Si", 0.3333, 0.5, 0.3962], ["Si", 0.5, 0.8333, 0.3962], ["Si", 0.5, 0.3333, 0.3962], ["Si", 0.6667, 0.6667, 0.3962], ["Si", 0.8333, 0.0, 0.3962], ["Si", 0.6667, 0.1667, 0.3962], ["Si", 0.8333, 0.5, 0.3962], ["Si", 0.0, 0.8333, 0.3962], ["Si", 0.0, 0.3333, 0.3962], ["C", 1.0, 0.5, 0.3838], ["C", 0.1667, 0.8333, 0.3838], ["C", 0.0, 0.0, 0.3838], ["C", 0.1667, 0.3333, 0.3838], ["C", 0.3333, 0.6667, 0.3838], ["C", 0.3333, 0.1667, 0.3838], ["C", 0.5, 0.5, 0.3838], ["C", 0.6667, 0.8333, 0.3838], ["C", 0.5, 1.0, 0.3838], ["C", 0.6667, 0.3333, 0.3838], ["C", 0.8333, 0.6667, 0.3838], ["C", 0.8333, 0.1667, 0.3838], ["Si", 1.0, 0.5, 0.346], ["Si", 0.1667, 0.8333, 0.346], ["Si", 0.0, 0.0, 0.346], ["Si", 0.1667, 0.3333, 0.346], ["Si", 0.3333, 0.6667, 0.346], ["Si", 0.3333, 0.1667, 0.346], ["Si", 0.5, 0.5, 0.346], ["Si", 0.6667, 0.8333, 0.346], ["Si", 0.5, 1.0, 0.346], ["Si", 0.6667, 0.3333, 0.346], ["Si", 0.8333, 0.6667, 0.346], ["Si", 0.8333, 0.1667, 0.346], ["C", 0.1667, 0.6667, 0.3334], ["C", 0.3333, 0.0, 0.3334], ["C", 0.1667, 0.1667, 0.3334], ["C", 0.3333, 0.5, 0.3334], ["C", 0.5, 0.8333, 0.3334], ["C", 0.5, 0.3333, 0.3334], ["C", 0.6667, 0.6667, 0.3334], ["C", 0.8333, 0.0, 0.3334], ["C", 0.6667, 0.1667, 0.3334], ["C", 0.8333, 0.5, 0.3334], ["C", 0.0, 0.8333, 0.3334], ["C", 0.0, 0.3333, 0.3334], ["H", 0.1667, 0.6667, 0.312], ["H", 0.3333, 0.0, 0.312], ["H", 0.1667, 0.1667, 0.312], ["H", 0.3333, 0.5, 0.312], ["H", 0.5, 0.8333, 0.312], ["H", 0.5, 0.3333, 0.312], ["H", 0.6667, 0.6667, 0.312], ["H", 0.8333, 0.0, 0.312], ["H", 0.6667, 0.1667, 0.312], ["H", 0.8333, 0.5, 0.312], ["H", 0.0, 0.8333, 0.312], ["H", 0.0, 0.3333, 0.312], ["Si", 0.0007, 0.4978, 0.0073], ["Si", 0.1641, 0.8332, 0.9997], ["Si", 0.9983, 0.9987, 0.998], ["Si", 0.1724, 0.3317, 0.9978], ["Si", 0.3313, 0.665, 0.9984], ["Si", 0.3286, 0.1601, 0.9982], ["Si", 0.4995, 0.5005, 0.0082], ["Si", 0.6657, 0.8361, 0.9994], ["Si", 0.4981, 0.9956, 0.9978], ["Si", 0.6657, 0.3316, 0.999], ["Si", 0.8355, 0.6652, 0.9995], ["Si", 0.8329, 0.1653, 0.9982], ["C", 0.1666, 0.6667, 0.0126], ["C", 0.3332, 0.998, 0.012], ["C", 0.1656, 0.1643, 0.0117], ["C", 0.3321, 0.4998, 0.0127], ["C", 0.4977, 0.8304, 0.0121], ["C", 0.4975, 0.3307, 0.012], ["C", 0.6688, 0.6676, 0.0124], ["C", 0.8334, 0.0002, 0.0119], ["C", 0.6658, 0.1655, 0.0115], ["C", 0.8326, 0.4979, 0.0127], ["C", 0.9978, 0.8324, 0.0124], ["C", 0.003, 0.3315, 0.0117], ["Si", 0.1675, 0.6679, 0.0507], ["Si", 0.3329, 0.9997, 0.0495], ["Si", 0.1659, 0.1653, 0.0493], ["Si", 0.3326, 0.5, 0.0508], ["Si", 0.4997, 0.8333, 0.0496], ["Si", 0.4986, 0.3312, 0.0507], ["Si", 0.6679, 0.6683, 0.0508], ["Si", 0.8331, 0.0003, 0.0495], ["Si", 0.6662, 0.1655, 0.0493], ["Si", 0.8332, 0.4996, 0.0509], ["Si", 0.9998, 0.834, 0.0498], ["Si", 0.0002, 0.3317, 0.0504], ["C", 0.1667, 0.5, 0.0627], ["C", 0.3333, 0.8333, 0.0627], ["C", 0.1667, 1.0, 0.0627], ["C", 0.3333, 0.3333, 0.0627], ["C", 0.5, 0.6667, 0.0627], ["C", 0.5, 0.1667, 0.0627], ["C", 0.6667, 0.5, 0.0627], ["C", 0.8333, 0.8333, 0.0627], ["C", 0.6667, 1.0, 0.0627], ["C", 0.8333, 0.3333, 0.0627], ["C", 0.0, 0.6667, 0.0627], ["C", 0.0, 0.1667, 0.0627], ["Si", 0.1667, 0.5, 0.1005], ["Si", 0.3333, 0.8333, 0.1005], ["Si", 0.1667, 1.0, 0.1005], ["Si", 0.3333, 0.3333, 0.1005], ["Si", 0.5, 0.6667, 0.1005], ["Si", 0.5, 0.1667, 0.1005], ["Si", 0.6667, 0.5, 0.1005], ["Si", 0.8333, 0.8333, 0.1005], ["Si", 0.6667, 1.0, 0.1005], ["Si", 0.8333, 0.3333, 0.1005], ["Si", 0.0, 0.6667, 0.1005], ["Si", 0.0, 0.1667, 0.1005], ["C", 0.1667, 0.6667, 0.1131], ["C", 0.3333, 0.0, 0.1131], ["C", 0.1667, 0.1667, 0.1131], ["C", 0.3333, 0.5, 0.1131], ["C", 0.5, 0.8333, 0.1131], ["C", 0.5, 0.3333, 0.1131], ["C", 0.6667, 0.6667, 0.1131], ["C", 0.8333, 0.0, 0.1131], ["C", 0.6667, 0.1667, 0.1131], ["C", 0.8333, 0.5, 0.1131], ["C", 0.0, 0.8333, 0.1131], ["C", 0.0, 0.3333, 0.1131], ["Si", 0.1667, 0.6667, 0.1508], ["Si", 0.3333, 0.0, 0.1508], ["Si", 0.1667, 0.1667, 0.1508], ["Si", 0.3333, 0.5, 0.1508], ["Si", 0.5, 0.8333, 0.1508], ["Si", 0.5, 0.3333, 0.1508], ["Si", 0.6667, 0.6667, 0.1508], ["Si", 0.8333, 0.0, 0.1508], ["Si", 0.6667, 0.1667, 0.1508], ["Si", 0.8333, 0.5, 0.1508], ["Si", 0.0, 0.8333, 0.1508], ["Si", 0.0, 0.3333, 0.1508], ["C", 1.0, 0.5, 0.1632], ["C", 0.1667, 0.8333, 0.1632], ["C", 0.0, 0.0, 0.1632], ["C", 0.1667, 0.3333, 0.1632], ["C", 0.3333, 0.6667, 0.1632], ["C", 0.3333, 0.1667, 0.1632], ["C", 0.5, 0.5, 0.1632], ["C", 0.6667, 0.8333, 0.1632], ["C", 0.5, 1.0, 0.1632], ["C", 0.6667, 0.3333, 0.1632], ["C", 0.8333, 0.6667, 0.1632], ["C", 0.8333, 0.1667, 0.1632], ["Si", 1.0, 0.5, 0.201], ["Si", 0.1667, 0.8333, 0.201], ["Si", 0.0, 0.0, 0.201], ["Si", 0.1667, 0.3333, 0.201], ["Si", 0.3333, 0.6667, 0.201], ["Si", 0.3333, 0.1667, 0.201], ["Si", 0.5, 0.5, 0.201], ["Si", 0.6667, 0.8333, 0.201], ["Si", 0.5, 1.0, 0.201], ["Si", 0.6667, 0.3333, 0.201], ["Si", 0.8333, 0.6667, 0.201], ["Si", 0.8333, 0.1667, 0.201], ["C", 0.1667, 0.6667, 0.2136], ["C", 0.3333, 0.0, 0.2136], ["C", 0.1667, 0.1667, 0.2136], ["C", 0.3333, 0.5, 0.2136], ["C", 0.5, 0.8333, 0.2136], ["C", 0.5, 0.3333, 0.2136], ["C", 0.6667, 0.6667, 0.2136], ["C", 0.8333, 0.0, 0.2136], ["C", 0.6667, 0.1667, 0.2136], ["C", 0.8333, 0.5, 0.2136], ["C", 0.0, 0.8333, 0.2136], ["C", 0.0, 0.3333, 0.2136], ["H", 0.1667, 0.6667, 0.235], ["H", 0.3333, 0.0, 0.235], ["H", 0.1667, 0.1667, 0.235], ["H", 0.3333, 0.5, 0.235], ["H", 0.5, 0.8333, 0.235], ["H", 0.5, 0.3333, 0.235], ["H", 0.6667, 0.6667, 0.235], ["H", 0.8333, 0.0, 0.235], ["H", 0.6667, 0.1667, 0.235], ["H", 0.8333, 0.5, 0.235], ["H", 0.0, 0.8333, 0.235], ["H", 0.0, 0.3333, 0.235], ["O", 0.1101, 0.827, 0.6786], ["O", 0.419, 0.5715, 0.765], ["Sr", 0.6654, 0.1786, 0.9379], ["O", 0.845, 0.3627, 0.6285], ["Sr", 0.4767, 0.792, 0.9355], ["O", 0.7577, 0.2275, 0.7745], ["Sc", 0.9237, 0.6938, 0.6579], ["Sr", 0.5375, 0.6819, 0.8073], ["Sr", 0.7972, 0.7441, 0.712], ["O", 0.0063, 0.9964, 0.5807], ["Sr", 0.2055, 0.1521, 0.8217], ["Sc", 0.9837, 0.3131, 0.6082], ["O", 0.5135, 0.339, 0.7357], ["O", 0.6526, 0.8356, 0.5781], ["O", 0.6821, 0.5797, 0.8205], ["Sr", 0.1707, 0.8436, 0.7641], ["Sc", 0.0961, 0.928, 0.8869], ["O", 0.9519, 0.7, 0.7383], ["O", 0.1633, 0.271, 0.7595], ["Sr", 0.7989, 0.4763, 0.7623], ["O", 0.447, 0.365, 0.8578], ["Sc", 0.7989, 0.7851, 0.9432], ["O", 0.3379, 0.1221, 0.6561], ["O", 0.1938, 0.134, 0.9091], ["O", 0.4873, 0.4939, 0.5806], ["O", 0.0594, 0.9351, 0.7965], ["Sc", 0.3763, 0.2143, 0.8846], ["O", 0.9482, 0.4305, 0.7351], ["O", 0.167, 0.3462, 0.5812], ["O", 0.4576, 0.9603, 0.7619], ["Sc", 0.7525, 0.3218, 0.8863], ["Sr", 0.8824, 0.3339, 0.8187], ["O", 0.769, 0.2066, 0.6903], ["O", 0.6687, 0.8309, 0.9672], ["Sr", 0.6476, 0.6321, 0.8721], ["O", 0.3222, 0.8638, 0.6289], ["O", 0.0072, 0.5693, 0.7961], ["O", 0.6035, 0.8181, 0.6351], ["O", 0.8313, 0.166, 0.5816], ["Sc", 0.1837, 0.4045, 0.6586], ["O", 0.0006, 0.5056, 0.5809], ["O", 0.6603, 0.3469, 0.9675], ["O", 0.9717, 0.8394, 0.9212], ["O", 0.5556, 0.7821, 0.8551], ["O", 0.0686, 0.4713, 0.681], ["Sc", 0.3815, 0.367, 0.7622], ["Sc", 0.6005, 0.0579, 0.791], ["O", 0.9971, 0.1894, 0.8227], ["Sc", 0.5965, 0.6503, 0.6521], ["O", 0.8768, 0.9955, 0.7129], ["Sc", 0.3223, 0.9322, 0.667], ["Sr", 0.5954, 0.1551, 0.7275], ["Sr", 0.9369, 0.0575, 0.7777], ["O", 0.5617, 0.2935, 0.9063], ["O", 0.1879, 0.8352, 0.5784], ["Sr", 0.806, 0.9906, 0.847], ["Sr", 0.4959, 0.3237, 0.6161], ["O", 0.6728, 0.3461, 0.581], ["Sc", 0.8323, 0.5156, 0.6043], ["Sc", 0.1762, 0.9847, 0.9416], ["O", 0.8406, 0.5386, 0.6856], ["Sr", 0.5476, 0.9421, 0.6036], ["O", 0.3127, 0.6503, 0.9668], ["Sc", 0.5761, 0.3657, 0.8277], ["Sc", 0.0351, 0.6059, 0.7132], ["O", 0.584, 0.1586, 0.8254], ["Sr", 0.1475, 0.4947, 0.7675], ["Sr", 0.7007, 0.9697, 0.6766], ["O", 0.2111, 0.2998, 0.6888], ["O", 0.2252, 0.8751, 0.9126], ["Sr", 0.8127, 0.828, 0.6081], ["O", 0.2129, 0.6824, 0.735], ["O", 0.43, 0.3188, 0.7983], ["O", 0.3302, 0.1577, 0.9659], ["O", 0.0279, 0.224, 0.6404], ["O", 0.1708, 0.5108, 0.6231], ["O", 0.9061, 0.3903, 0.9148], ["Sr", 0.075, 0.0497, 0.6763], ["O", 0.9244, 0.8509, 0.8636], ["O", 0.5008, 0.9863, 0.9659], ["Sr", 0.0289, 0.6386, 0.9334], ["O", 0.3488, 0.1618, 0.5806], ["O", 0.7797, 0.4294, 0.8535], ["O", 0.9976, 0.9918, 0.9654], ["O", 0.468, 0.9448, 0.6935], ["Sr", 0.4774, 0.9656, 0.8594], ["Sr", 0.94, 0.7155, 0.8235], ["O", 0.7102, 0.5568, 0.6329], ["O", 0.1914, 0.3419, 0.9662], ["Sr", 0.0047, 0.2593, 0.7168], ["O", 0.8271, 0.6527, 0.9673], ["O", 0.3972, 0.4712, 0.6386], ["O", 0.1545, 0.826, 0.9677], ["O", 0.2755, 0.038, 0.8625], ["O", 0.828, 0.6611, 0.5785], ["O", 0.0066, 0.702, 0.6221], ["O", 0.6926, 0.9396, 0.8012], ["Sc", 0.1768, 0.6912, 0.6072], ["O", 0.8412, 0.8225, 0.6611], ["Sr", 0.4536, 0.3667, 0.6905], ["Sr", 0.0252, 0.2276, 0.9325], ["Sr", 0.1828, 0.9941, 0.6108], ["O", 0.3383, 0.6807, 0.5803], ["O", 0.5579, 0.6427, 0.6906], ["Sr", 0.5012, 0.4043, 0.943], ["Sr", 0.4491, 0.7629, 0.7292], ["Sc", 0.3356, 0.5126, 0.6018], ["Sc", 0.8635, 0.3767, 0.6689], ["O", 0.8465, 0.1767, 0.9663], ["O", 0.6893, 0.1108, 0.8869], ["O", 0.6205, 0.6564, 0.9226]]}, "definitions": "The barrier for holes is the channel's valence edge less the insulator's, and that for electrons is the insulator's conduction edge less the channel's. By our own rule, the glass's valence edge passes over one filled level for every 20 anions, which in oxides usually puts it 0.2 to 0.7 eV under the highest, and with nitrogen can put it further. Its conduction edge passes over up to as many empty levels that are spread over fewer than ten atoms.", "run_times": ["r²SCAN and HSE06 on the channel's crystal (8 atoms): 8 s on 16 vCPUs (Intel Xeon).", "melt, quench and vibrations of the glass with PET-MAD, 6 runs (99 atoms): 781 to 2,694 s each on 4 vCPUs (AMD EPYC, Intel Xeon).", "r²SCAN relaxation of the glass in the DFT code, 6 runs (99 atoms): 149 to 707 s each on 16 vCPUs (AMD EPYC, Intel Xeon).", "levels of the glass in the DFT code, once with HSE06 and twice with dielectric-dependent PBE0, 6 runs (99 atoms): 249 to 1,090 s each on 16 vCPUs (AMD EPYC, Intel Xeon).", "melt and quench of the insulator on the channel with PET-MAD, 10 runs (279 atoms): 1,026 to 2,203 s each on 16 vCPUs (AMD EPYC).", "r²SCAN relaxation of the stack in the DFT code, 10 runs (375 atoms): 272 to 489 s each on 16 vCPUs (AMD EPYC, Intel Xeon)."]}